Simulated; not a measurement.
{"material": "amorphous SiO₂/largely crystalline HfO₂ with an oxide layer of 75% P and 25% Pa", "family": "dipole layers between amorphous silica and largely crystalline hafnia", "design": {"dopant": "P", "codopant": "Pa", "share": 25}, "added_cations_1e14_per_cm2": {"P": 5.44, "Pa": 1.81}, "method": "Learned potentials made this structure. NEP89 quenched the two films, and PET-MAD relaxed them, and then, with every mass set to 25 u, melted the middle of the stack at 5000 K, held it at 3200 K for 4.5 ps, cooled it to 1400 K in 9 ps and then to 100 K, and relaxed it. r²SCAN at 500 eV (PAW, Γ point, dipole correction) then relaxed it for up to 12 steps, towards 0.12 eV/Å. Atoms tagged 0 stayed where the potentials put them, and those tagged 2 moved as one body. The undoped stacks' and crystalline oxides' values were calculated beforehand in the DFT code, with the same PAW files. A threshold shift is the vacuum step of a blank, which is the same stack with a layer of HfO₂, less this stack's. In trials with P alone, no chain of bonds joined the silica to the hafnia in 3 of 16 cells. The shift of such a cell is that of two separate faces with the oxide between them, and not of a bonded gate stack.", "check_against_measurements": "This method missed its check: for six elements, differences between mean shifts were 0.32 V off, where 0.25 was allowed and predicting no change gives 0.44. That supports a large change's direction, and not its size. The other quantities are unchecked. No measured shift was compared for P. No measured shift was compared for Pa.", "limits": "There is no silicon channel, gate metal or fixed charge, and the layer was put at the interface by hand. The potentials have no explicit long-range electrostatics. PET-MAD's energies favour large dipoles more than r²SCAN's do, so it probably exaggerates differences between layers. The slab's free faces can set its gap. The melt's height is fixed by an assumed volume for each oxide, which the added thickness mostly repeats.", "note": "This is one small glass. Its step scatters from glass to glass by 0.6 to 1.2 V, depending on the layer, so only the mean of many is a prediction. A state's shares are as the DFT code divides it among the atoms, and another division would give other shares.", "zero_of_the_shifts": "The blank only adds HfO₂ to HfO₂, which should shift nothing, yet its vacuum step lies 0.26 ± 0.05 V from that of the stack with no layer, for an unknown cause. So the zero of these shifts is unsure by about that much, and those from the blank were mostly more negative than the measured ones.", "threshold_shift_of_all_cells_V": {"mean": -0.594, "standard_error": 0.094, "cells": 126, "mean_from_the_stack_with_no_layer": -0.326}, "r2SCAN": {"vacuum_step_hafnia_less_silica_eV": -1.814, "slab_gap_eV": 2.635, "highest_filled_state_shares": {"O": 0.95, "Si": 0.0, "Hf": 0.01, "Pa": 0.0, "P": 0.04}, "lowest_empty_state_shares": {"O": 0.09, "Si": 0.0, "Hf": 0.0, "Pa": 0.91, "P": 0.0}, "threshold_shift_V": 0.321, "largest_force_left_eV_per_angstrom": 0.064, "dopants": {"P": {"effective_coordination_number": 3.9, "oxygen_bond_angstrom": 1.534, "share_of_its_oxygens_on_Si": 0.13, "share_of_its_oxygens_on_Hf": 0.61}, "Pa": {"effective_coordination_number": 4.71, "oxygen_bond_angstrom": 2.127, "share_of_its_oxygens_on_Si": 0.33, "share_of_its_oxygens_on_Hf": 0.22}}, "Si_O_Si_bridges": 45, "oxygens_on_one_Si": 6, "O_O_bonds": 0}, "HSE06_on_that_structure": {"vacuum_step_hafnia_less_silica_eV": -1.969, "slab_gap_eV": 4.19}, "structure_from_the_learned_potentials": {"cell_angstrom": [10.5, 10.5, 30.0], "elements": "O Si Si O O Si Si O O Si O O Si O O O O O Si O O O O O O O O O Si O O Si O O O Si Si O O O Si O O O Si O O Si O O Si Si Si O Si O O O O Si O O Si Si Si O Si Si O O O O Hf Hf O Hf Hf O O O Hf Hf O O O O O O O O O O Hf O O O Hf Hf Hf O O O O O O Hf O Hf O O O O O O O O O Hf Hf Hf O O O Hf O O O Hf O O Hf Hf Hf O O Hf O O Hf O O Hf O Hf O O O O O O O Pa O P O O P O P O Pa P O O O P P O O O O O", "tags": "1000101111101001001100001010101011101111000010000101110001101010001001101211121122121222121222211212211122211212112222212111111212112122221111221111111111111111111111111111", "positions_angstrom": [[10.462, 0.262, 9.71], [2.773, 7.508, 5.952], [5.548, 6.995, 6.756], [3.584, 1.217, 7.697], [2.819, 1.403, 10.341], [3.217, 6.475, 8.462], [7.049, 4.95, 11.537], [3.368, 3.457, 11.837], [4.48, 10.11, 9.735], [5.189, 9.385, 11.0], [10.229, 2.996, 10.189], [2.497, 7.604, 7.552], [2.569, 2.003, 11.843], [8.548, 8.969, 5.794], [0.393, 4.509, 6.531], [8.259, 8.75, 11.321], [6.854, 7.806, 7.268], [10.115, 5.268, 8.894], [4.0, 1.109, 9.282], [4.24, 8.684, 12.093], [9.142, 8.653, 8.364], [6.147, 5.694, 5.995], [2.276, 0.732, 5.565], [8.913, 0.657, 7.331], [0.495, 5.674, 11.084], [10.33, 0.14, 5.187], [0.956, 1.714, 11.918], [8.212, 4.478, 7.238], [10.281, 1.475, 10.829], [4.796, 1.503, 5.415], [8.607, 4.559, 11.347], [2.027, 4.667, 6.484], [2.784, 6.674, 9.98], [8.887, 0.946, 11.587], [5.147, 2.172, 9.704], [0.05, 9.358, 8.785], [6.172, 3.304, 9.22], [3.043, 1.36, 13.257], [6.288, 10.375, 11.725], [1.887, 7.536, 12.167], [6.69, 4.342, 6.695], [7.545, 0.778, 5.071], [4.416, 7.71, 5.8], [2.776, 3.269, 6.075], [7.803, 10.347, 11.109], [5.593, 3.934, 7.837], [2.401, 5.958, 5.517], [9.656, 5.201, 7.346], [9.346, 6.672, 6.735], [7.668, 2.595, 9.117], [8.824, 0.057, 5.799], [4.389, 4.412, 12.712], [1.358, 7.028, 10.713], [0.699, 8.225, 9.808], [1.202, 10.078, 5.892], [2.55, 5.073, 7.973], [4.798, 6.534, 8.116], [6.062, 8.177, 10.301], [6.278, 4.583, 10.166], [6.364, 1.635, 5.828], [6.032, 4.236, 12.601], [6.475, 1.238, 7.41], [9.943, 4.612, 10.379], [3.366, 1.736, 6.182], [7.773, 1.135, 8.394], [0.888, 9.844, 7.483], [3.423, 7.406, 12.703], [8.456, 7.984, 7.06], [6.737, 3.186, 5.583], [4.077, 5.959, 12.298], [7.58, 0.021, 9.515], [1.851, 8.677, 5.299], [6.578, 6.303, 18.662], [4.583, 2.213, 24.503], [7.618, 9.684, 19.081], [4.674, 3.257, 20.86], [0.791, 9.065, 19.922], [2.832, 1.064, 24.927], [2.57, 2.158, 21.154], [10.063, 7.629, 20.613], [2.83, 10.13, 23.4], [6.335, 10.128, 23.398], [0.571, 2.729, 19.327], [4.582, 3.466, 22.922], [3.244, 6.208, 17.442], [6.335, 8.756, 24.868], [9.833, 8.755, 24.88], [8.093, 8.718, 22.917], [7.019, 7.637, 17.375], [2.83, 6.317, 24.929], [10.05, 9.897, 18.618], [4.583, 0.741, 23.113], [9.83, 4.875, 23.404], [8.082, 5.993, 23.109], [6.333, 1.064, 24.926], [2.624, 7.919, 20.268], [8.288, 8.898, 20.812], [4.582, 7.463, 24.5], [9.549, 5.923, 19.714], [1.074, 8.717, 22.917], [8.085, 3.468, 22.92], [6.362, 9.725, 21.266], [4.934, 6.818, 19.762], [3.997, 4.15, 14.275], [1.081, 0.744, 23.111], [2.829, 4.876, 23.407], [4.581, 5.99, 23.114], [1.167, 3.743, 20.821], [1.061, 5.392, 19.625], [6.334, 3.505, 24.875], [3.141, 10.224, 21.238], [8.084, 0.744, 23.108], [1.752, 3.901, 15.631], [1.018, 7.777, 18.186], [1.081, 3.466, 22.924], [2.828, 8.756, 24.868], [6.332, 6.315, 24.927], [8.084, 2.211, 24.502], [6.332, 4.877, 23.404], [2.921, 6.14, 19.372], [4.583, 8.716, 22.917], [4.041, 4.242, 19.08], [2.978, 4.745, 21.233], [6.234, 0.658, 19.393], [7.752, 7.078, 20.124], [9.903, 10.042, 21.262], [9.71, 4.423, 21.217], [8.084, 7.463, 24.5], [5.75, 4.919, 17.36], [9.828, 3.503, 24.878], [10.045, 1.41, 18.303], [8.075, 9.314, 17.113], [1.079, 7.464, 24.501], [6.273, 1.952, 21.074], [9.829, 6.312, 24.929], [9.832, 10.125, 23.402], [9.832, 1.06, 24.929], [1.08, 5.992, 23.113], [4.559, 8.611, 20.681], [6.205, 4.526, 21.235], [4.904, 9.647, 19.142], [7.827, 3.307, 20.684], [2.832, 3.506, 24.879], [1.081, 2.21, 24.506], [3.385, 7.347, 14.325], [1.784, 0.42, 19.372], [0.859, 6.618, 15.938], [4.151, 1.452, 19.615], [9.236, 0.501, 16.453], [1.692, 1.211, 16.618], [5.051, 1.032, 15.256], [2.785, 5.645, 15.494], [5.963, 2.861, 18.779], [9.062, 1.875, 15.683], [7.947, 4.737, 19.237], [7.036, 6.573, 11.922], [5.008, 3.72, 17.928], [9.686, 8.325, 16.432], [0.073, 7.263, 17.065], [4.173, 3.019, 16.907], [2.826, 2.01, 15.316], [6.421, 0.739, 15.77], [9.858, 2.049, 14.469], [8.06, 6.75, 9.677], [6.534, 0.659, 17.324], [7.422, 7.537, 10.729], [2.879, 0.918, 20.28], [9.634, 6.229, 17.736], [7.446, 1.896, 15.349], [7.031, 9.884, 15.384], [8.42, 1.759, 19.511], [9.348, 2.795, 16.891]]}, "structure_after_r2SCAN": {"cell_angstrom": [10.5, 10.5, 30.0], "elements": "O Si Si O O Si Si O O Si O O Si O O O O O Si O O O O O O O O O Si O O Si O O O Si Si O O O Si O O O Si O O Si O O Si Si Si O Si O O O O Si O O Si Si Si O Si Si O O O O Hf Hf O Hf Hf O O O Hf Hf O O O O O O O O O O Hf O O O Hf Hf Hf O O O O O O Hf O Hf O O O O O O O O O Hf Hf Hf O O O Hf O O O Hf O O Hf Hf Hf O O Hf O O Hf O O Hf O Hf O O O O O O O Pa O P O O P O P O Pa P O O O P P O O O O O", "tags": "1000101111101001001100001010101011101111000010000101110001101010001001101211121122121222121222211212211122211212112222212111111212112122221111221111111111111111111111111111", "positions_angstrom": [[10.477, 0.269, 9.706], [2.773, 7.508, 5.952], [5.548, 6.995, 6.756], [3.584, 1.217, 7.697], [2.92, 1.342, 10.426], [3.217, 6.475, 8.462], [7.066, 4.964, 11.53], [3.369, 3.523, 11.748], [4.572, 10.115, 9.621], [5.243, 9.414, 10.91], [10.256, 3.005, 10.199], [2.497, 7.604, 7.552], [2.591, 2.055, 11.859], [8.548, 8.969, 5.794], [0.393, 4.509, 6.531], [8.286, 8.764, 11.35], [6.854, 7.806, 7.268], [10.115, 5.268, 8.894], [4.037, 1.117, 9.271], [4.23, 8.75, 11.96], [9.142, 8.653, 8.364], [6.147, 5.694, 5.995], [2.276, 0.732, 5.565], [8.913, 0.657, 7.331], [0.495, 5.691, 11.093], [10.33, 0.14, 5.187], [0.998, 1.703, 11.904], [8.212, 4.478, 7.238], [10.307, 1.481, 10.826], [4.796, 1.503, 5.415], [8.617, 4.551, 11.352], [2.027, 4.667, 6.484], [2.777, 6.675, 9.978], [8.924, 0.947, 11.596], [5.164, 2.193, 9.705], [0.05, 9.358, 8.785], [6.191, 3.317, 9.214], [3.02, 1.624, 13.38], [6.307, 10.396, 11.693], [1.901, 7.573, 12.152], [6.69, 4.342, 6.695], [7.545, 0.778, 5.071], [4.416, 7.71, 5.8], [2.776, 3.269, 6.075], [7.836, 10.359, 11.112], [5.593, 3.934, 7.837], [2.401, 5.958, 5.517], [9.656, 5.201, 7.346], [9.346, 6.672, 6.735], [7.68, 2.597, 9.113], [8.824, 0.057, 5.799], [4.376, 4.478, 12.625], [1.353, 7.04, 10.708], [0.699, 8.234, 9.81], [1.202, 10.078, 5.892], [2.55, 5.073, 7.973], [4.798, 6.534, 8.116], [6.122, 8.182, 10.278], [6.302, 4.605, 10.153], [6.364, 1.635, 5.828], [6.014, 4.265, 12.582], [6.475, 1.238, 7.41], [9.953, 4.62, 10.383], [3.366, 1.736, 6.182], [7.773, 1.135, 8.394], [0.888, 9.844, 7.483], [3.46, 7.477, 12.6], [8.456, 7.984, 7.06], [6.737, 3.186, 5.583], [4.103, 6.024, 12.215], [7.617, 0.024, 9.518], [1.851, 8.677, 5.299], [6.973, 6.68, 18.714], [5.005, 2.635, 24.467], [8.081, 10.063, 19.046], [5.1, 3.691, 20.827], [1.164, 9.605, 19.664], [3.254, 1.486, 24.891], [2.964, 2.572, 21.076], [10.472, 8.122, 20.329], [3.252, 10.552, 23.364], [6.758, 10.551, 23.362], [0.846, 3.108, 19.291], [5.005, 3.888, 22.885], [3.548, 6.653, 17.499], [6.757, 9.178, 24.832], [10.255, 9.177, 24.843], [8.516, 9.14, 22.88], [7.44, 7.995, 17.43], [3.253, 6.739, 24.892], [10.451, 10.528, 18.394], [5.005, 1.163, 23.076], [10.252, 5.297, 23.368], [8.504, 6.416, 23.072], [6.756, 1.486, 24.89], [2.998, 8.404, 20.15], [8.704, 9.271, 20.786], [5.004, 7.885, 24.464], [9.977, 6.334, 19.626], [1.497, 9.139, 22.88], [8.507, 3.89, 22.883], [6.787, 10.172, 21.23], [5.325, 7.223, 19.809], [3.943, 4.255, 14.194], [1.504, 1.167, 23.075], [3.252, 5.299, 23.37], [5.004, 6.413, 23.077], [1.548, 4.125, 20.752], [1.475, 5.789, 19.586], [6.756, 3.927, 24.838], [3.574, 10.66, 21.226], [8.507, 1.166, 23.072], [2.075, 4.31, 15.903], [1.383, 8.372, 17.972], [1.504, 3.888, 22.888], [3.251, 9.179, 24.832], [6.755, 6.738, 24.89], [8.507, 2.633, 24.465], [6.755, 5.3, 23.367], [3.337, 6.568, 19.445], [5.006, 9.138, 22.88], [4.378, 4.625, 19.047], [3.378, 5.162, 21.209], [6.72, 1.077, 19.416], [8.161, 7.426, 20.18], [10.314, 10.443, 21.171], [10.12, 4.859, 21.176], [8.506, 7.885, 24.463], [6.061, 5.389, 17.343], [10.25, 3.925, 24.842], [10.366, 1.976, 17.991], [8.391, 9.712, 17.051], [1.501, 7.886, 24.464], [6.713, 2.414, 21.061], [10.252, 6.734, 24.892], [10.255, 10.547, 23.365], [10.255, 1.482, 24.893], [1.502, 6.414, 23.076], [4.95, 9.053, 20.64], [6.627, 4.968, 21.153], [5.347, 10.048, 19.115], [8.26, 3.726, 20.613], [3.255, 3.928, 24.843], [1.504, 2.632, 24.47], [3.565, 7.496, 14.223], [2.34, 0.832, 19.251], [1.266, 7.075, 15.822], [4.647, 1.863, 19.648], [9.371, 0.934, 16.199], [1.652, 1.77, 16.614], [5.077, 1.21, 15.445], [3.134, 5.972, 15.608], [6.339, 3.307, 18.71], [9.034, 2.298, 15.477], [8.384, 5.144, 19.141], [7.061, 6.586, 11.932], [5.364, 4.154, 17.893], [9.975, 8.717, 16.306], [0.45, 7.728, 16.93], [4.531, 3.49, 16.828], [3.047, 2.386, 15.392], [6.519, 0.994, 15.815], [9.686, 2.588, 14.205], [8.128, 6.755, 9.713], [6.804, 1.007, 17.337], [7.468, 7.546, 10.744], [3.345, 1.329, 20.242], [10.111, 6.655, 17.661], [7.397, 2.19, 15.244], [7.121, 10.148, 15.41], [8.715, 2.197, 19.381], [9.333, 3.234, 16.675]]}, "run_times": ["melt and quench of 2 cells with the learned potential PET-MAD, 64 runs (172 atoms): 2,131 to 17,304 s each on 4 vCPUs (AMD EPYC, Intel Xeon).", "r²SCAN relaxation, 128 runs (172 atoms): 285 to 2,963 s each on 16 vCPUs (AMD EPYC, Intel Xeon).", "HSE06 single point, 4 runs (172 atoms): 396 to 627 s each on 16 vCPUs (AMD EPYC)."]}